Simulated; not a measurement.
{"formula": "Na2TlInCl6", "space_group": "R3", "property": "relaxed structure and formation energy", "method": {"name": "r²SCAN+rVV10", "program": "our DFT code"}, "notes": ["A learned potential took the relaxation's first steps, and DFT finished it. No distortion of lower symmetry was looked for, except any that an order of spins or orbitals brings, so the crystal may be unstable against one.", "The values with spin–orbit coupling rest on a further run, with no atom moved. All the others leave it out. In our tests on six compounds, our DFT code and VASP differed by 0.01 eV per atom on average in the coupling's effect on the formation energy.", "The hull is built from a list of measured and predicted phases of these elements, in the same method. Most of those were relaxed by a learned potential and then loosely by DFT, which in a few left the potential's cell as it was.", "Without spin–orbit coupling, which lowers free atoms of Tl, Pb, Bi and Po, the cohesive energy is too high.", "A label such as Na1 counts that element's sites, in the structure's order.", "The formation energy is relative to bcc Na, hcp Tl, fcc In and Cl₂ molecules.", "Our list of phases has no other structure of this formula, so none was compared.", "Without spin–orbit coupling, the gap in r²SCAN+rVV10 of a halide of Tl or Pb is typically about 10% too narrow."], "structure": {"cell": {"a": 6.964, "c": 19.107}, "sites": [["Na", "3a", 0, 0, 0], ["Na", "3a", 0, 0, 0.4795], ["Tl", "3a", 0, 0, 0.1954], ["In", "3a", 0, 0, 0.6717], ["Cl", "9b", -0.0008, 0.3052, 0.7428], ["Cl", "9b", 0.0243, 0.6095, 0.2544]], "relaxed_in": "r²SCAN+rVV10", "before_relaxation": {"source": "a calculated one from the Alexandria database", "space_group": "R3", "cell": {"a": 7.139, "c": 19.594}, "sites": [["Na", "3a", 0, 0, 0], ["Na", "3a", 0, 0, 0.4832], ["Tl", "3a", 0, 0, 0.1975], ["In", "3a", 0, 0, 0.6776], ["Cl", "9b", 0.0039, 0.3048, 0.7468], ["Cl", "9b", 0.0336, 0.6245, 0.2611]]}}, "values": {"formation_energy_eV_per_atom": -1.671, "energy_above_hull_meV_per_atom": 33, "cohesive_energy_eV_per_atom": 3.19, "band_gap_eV": 3.7, "gap_is_direct": false, "least_direct_gap_eV": 3.78, "density_g_per_cm3": 3.59, "volume_Å3_per_atom": 26.75, "magnetic_order": "none", "formation_energy_with_spin_orbit_eV_per_atom": -1.653, "band_gap_with_spin_orbit_eV": 3.65, "least_direct_gap_with_spin_orbit_eV": 3.74, "dimensions_of_bonding": 3, "is_polar": true, "nearest_neighbours_Å": {"In–Cl": 2.52, "Na–Cl": 2.72, "Tl–Cl": 3.03}, "neighbours": {"Na1": "6 Cl (3 at 2.72 and 3 at 2.83 Å) [NaCl₆ octahedron, angles 77 to 97°]", "Na2": "6 Cl (3 at 2.76 and 3 at 2.86 Å) [NaCl₆ octahedron, angles 74 to 101°]", "Tl": "6 Cl (3 at 3.03 and 3 at 3.33 Å)", "In": "6 Cl (3 at 2.52 and 3 at 2.55 Å) [InCl₆ octahedron, angles 85 to 96°]", "Cl1": "1 In at 2.52 Å, 2 Na at 2.76 and 2.83 Å and 1 Tl at 3.33 Å", "Cl2": "1 In at 2.55 Å, 2 Na at 2.72 and 2.86 Å and 1 Tl at 3.03 Å"}, "shortest_distances_of_other_pairs_Å": {"Na–In": 3.67, "Na–Tl": 3.73}, "lowest_mixture_of_other_formulas": [{"formula": "Na3InCl6", "space_group": "P-31c", "share_of_atoms": 0.5, "formation_energy_eV_per_atom": -1.877, "structure_is_from": "the Materials Project"}, {"formula": "NaTl2InCl6", "space_group": "P2_1/c", "share_of_atoms": 0.5, "formation_energy_eV_per_atom": -1.532, "structure_is_from": "Alexandria"}], "energy_above_that_mixture_meV_per_atom": 33}, "notes_on_the_results": {"notes": ["Through its 6 Cl, Na1 shares a face with 1 Tl, edges with 3 In, and corners with 6 Na (Na–Cl–Na 122 to 149°) and 3 Tl. Through its 6 Cl, Na2 shares a face with 1 In, edges with 3 Tl, and corners with 6 Na (Na–Cl–Na 122 to 149°) and 3 In. Through its 6 Cl, Tl shares a face with 1 Na, edges with 3 Na, and corners with 3 Na and 6 In. Through its 6 Cl, In shares a face with 1 Na, edges with 3 Na, and corners with 3 Na and 6 Tl.", "No moments survive from a start with parallel spins.", "The band gap is indirect, from a point near k = (0.29, −0.25, 1.31) to the zone-boundary point k = (0.5, 0, 0.5). The least direct gap lies at the zone-boundary point k = (0, 0, 1.5). Here k is in the reciprocal axes of the conventional cell."], "on_the_method": {"known_error": "On compounds with a large volume per atom in our tests, it missed measured formation enthalpies by 0.06 eV per atom and volumes by 1.7% on average. Its competing phases and elements may have used any of our builds. Put on one zero, their energies agreed within 0.13 meV per atom in nine of ten, but about one magnetic run in fifty ended in another state."}}, "run_times": {"relaxation_and_ground_state": ["The learned potential PET-MAD, first guess at the structure, which DFT may not use (10 atoms): 12 s on 4 vCPUs (Intel Xeon).", "Our DFT code, r²SCAN+rVV10 single point, 2 runs (10 atoms): 8 s (25 k-points) and 19 s (50 k-points, spin-polarised) on 4 vCPUs (Intel Xeon).", "Our DFT code, r²SCAN+rVV10 relaxation, 2 runs (10 atoms): 9 s (162 k-points, 2 steps) and 11 s (50 k-points, 7 steps) on 16 vCPUs (Intel Xeon).", "Our DFT code, r²SCAN+rVV10 single point with band energies, 3 runs (10 atoms, 50 k-points): from 13 s (bands at 25 k-points) to 18 s (bands at 41 k-points) on 4 vCPUs (Intel Xeon), summing to 44 s.", "Our DFT code, r²SCAN+rVV10+SOC single point with band energies (10 atoms, 25 k-points, bands at 9 k-points): 8 s on 16 vCPUs (Intel Xeon).", "Together these used 13 vCPU-minutes."]}}